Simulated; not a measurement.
{"formula": "MgInVO4", "space_group": "C2/m", "property": "altermagnetism and spin splitting", "method": {"name": "r²SCAN+U (U = 1 eV on V)", "program": "dft", "known_error": "Its classing of a given order agreed with a second analysis for all 137 antiferromagnets in our tests, so it is as sure as the calculated order and structure."}, "notes": ["The remaining notes are on the crystal's structure and ground state.", "In our tests on oxides, the gap in r²SCAN with a U missed measured ones by 0.5 eV on average, and was about as often too wide as too narrow.", "r²SCAN+U can choose the wrong magnetic order, or give one to a crystal that really has none.", "With a U, an order of the d orbitals can distort a crystal far more than it really does."], "values": {"is_altermagnet": false, "largest_spin_moment_within_a_sphere_μB": 1.58, "best_other_order_less_best_altermagnet_meV_per_magnetic_atom": -1.2}, "structure": {"cell": {"a": 10.76, "b": 6.043, "c": 6.203, "beta": 125.11}, "sites": [["Mg", "4i", 0.3774, 0, 0.6275], ["In", "2a", 0, 0, 0], ["In", "2c", 0, 0, 0.5], ["V", "4e", 0.25, 0.25, 0], ["O", "4i", 0.2477, 0, 0.7711], ["O", "4i", 0.2498, 0, 0.2227], ["O", "8j", 0.0157, 0.2433, 0.7664]], "relaxed_in": "r²SCAN+U (U = 1 eV on V)", "starting_structure": "a calculated one from the Alexandria database"}, "ground_state": {"method": "r²SCAN+U", "program": "dft", "energy_above_hull_meV_per_atom": 62, "magnetic_order": "antiferromagnetic"}, "notes_on_the_results": {"notes": ["In the calculated order, spins are parallel out to 3.02 Å, and opposed in half of the V–V pairs at 5.38 Å and in none at 6.04 Å. The real crystal's pattern can be another.", "It isn't an altermagnet, since a translation takes one spin's atoms to the other's, which makes the two spins' bands the same at every k-point. Of the orders that were searched, the best altermagnet lies 1.2 meV per V higher. That compares the best order of each sort on the structure and k-points of the search's rougher runs, and so leaves out what each gains by relaxing.", "The remaining notes are on the crystal's structure and ground state.", "The crystal's structure is within 0.1 Å of space group Imma.", "The crystal's relaxation began in space group Imma with 14 atoms in the primitive cell, and didn't keep that symmetry."]}}